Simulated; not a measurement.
{"formula": "Sr3Pt3Cu", "space_group": "C2/m", "property": "electric field gradients and quadrupole couplings", "method": {"name": "r²SCAN", "program": "dft", "known_error": "These runs use's own PAW data, which differ from the ground state's."}, "notes": ["The gradients are for atoms at rest. Vzz is the tensor's principal value of largest size. A coupling is the size of eQVzz/h, for the isotope's tabulated quadrupole moment Q (Stone, IAEA, INDC(NDS)-0833, 2021). A site's number counts its element's sites in the structure's order.", "Spin–orbit coupling is left out, which can move the gradients at and beside Pt. In our tests it moved some heavy elements' by next to nothing, and Bi's in Bi₂Se₃ by over half."], "caution": "Some of these results are doubtful; see the notes after them.", "structure": {"cell": {"a": 11.149, "b": 4.294, "c": 15.279, "beta": 108.34}, "sites": [["Sr", "4i", 0.0437, 0, 0.2755], ["Sr", "4i", 0.1729, 0, 0.5769], ["Sr", "4i", 0.3191, 0, 0.8971], ["Pt", "4i", 0.0539, 0, 0.9373], ["Pt", "4i", 0.3296, 0, 0.2661], ["Pt", "4i", 0.4627, 0, 0.5773], ["Cu", "4i", 0.3965, 0, 0.123]], "relaxed_in": "r²SCAN", "starting_structure": "a calculated one from the Alexandria database"}, "values": {"sites": {"Sr1": {"Vzz_1e21_V_per_m2": -1.31, "asymmetry": 0.55, "isotope": "87Sr", "quadrupole_coupling_size_MHz": 9.67, "highest_NQR_line_MHz": 1.57}, "Sr2": {"Vzz_1e21_V_per_m2": -2.26, "asymmetry": 0.97, "isotope": "87Sr", "quadrupole_coupling_size_MHz": 16.6, "highest_NQR_line_MHz": 2.55}, "Sr3": {"Vzz_1e21_V_per_m2": 4.48, "asymmetry": 0.9, "isotope": "87Sr", "quadrupole_coupling_size_MHz": 33.0, "highest_NQR_line_MHz": 5.13}, "Pt1": {"Vzz_1e21_V_per_m2": 12.6, "asymmetry": 0.15, "Vzz_axis": "at 88° to its shortest bond (to Cu)"}, "Pt2": {"Vzz_1e21_V_per_m2": -15.7, "asymmetry": 0.95, "Vzz_axis": "at 55° to its shortest bond (to Cu)"}, "Pt3": {"Vzz_1e21_V_per_m2": 20.7, "asymmetry": 0.42, "Vzz_axis": "along b"}, "Cu": {"Vzz_1e21_V_per_m2": 5.2, "asymmetry": 0.16, "isotope": "63Cu", "quadrupole_coupling_size_MHz": 27.7, "highest_NQR_line_MHz": 13.9}}}, "ground_state": {"method": "r²SCAN", "program": "dft", "energy_above_hull_meV_per_atom": 45, "magnetic_order": "none"}, "notes_on_the_results": {"notes": ["By Löwdin's projections in the DFT code, Pt1's d orbitals hold 9.18 electrons, and dxy + dx²−y² − (dxz + dyz)/2 − dz² is −0.16, with z along the axis of Vzz; Pt2's d orbitals hold 9.25 electrons, and dxy + dx²−y² − (dxz + dyz)/2 − dz² is +0.05, with z along the axis of Vzz; Pt3's d orbitals hold 9.21 electrons, and dxy + dx²−y² − (dxz + dyz)/2 − dz² is −0.05, with z along the axis of Vzz. These counts move charge from anions to cations, so they compare only between sites with like neighbours, and to about 0.03 electron. A positive imbalance makes Vzz more positive, but uneven p orbitals, which aren't counted, often outweigh it.", "The gradient at Pt1, Pt2 and Pt3 is what is left of large parts that cancel.", "At Sr1, Sr2, Sr3 and Cu, a coarser mesh of k-points may change the gradient by up to a quarter, or by 0.04 × 10²¹ V/m² where it is small.", "We haven't compared a gradient at Pt1, Pt2 and Pt3 with measurement, so the known error doesn't cover it.", "Where the asymmetry is near 1, Vzz's sign and axis say little."]}, "run_times": {"this_property": ["r²SCAN single point with electric field gradients (14 atoms, 720 k-points): 79 s on 16 vCPUs (Intel Xeon).", "r²SCAN single point with electric field gradients on a coarser k-mesh as a check (14 atoms, 288 k-points): 2.1 min on 4 vCPUs (Intel Xeon).", "r²SCAN single point (14 atoms, 288 k-points): 25 s on 16 vCPUs (AMD EPYC).", "Together these used 36 vCPU-minutes."]}}